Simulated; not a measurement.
{"formula": "Ca6Ag5In", "space_group": "Cmmm", "property": "electric field gradients and quadrupole couplings", "method": {"name": "r²SCAN", "program": "dft", "known_error": "In our tests on 74 crystals, 83 quadrupole couplings of various elements lay typically 10% from the measured ones, and within 25% four times in five, though small ones can be far off."}, "notes": ["The gradients are for atoms at rest. Vzz is the tensor's principal value of largest size. A coupling is the size of eQVzz/h, for the isotope's tabulated quadrupole moment Q (Stone, IAEA, INDC(NDS)-0833, 2021). A site's number counts its element's sites in the structure's order.", "Spin–orbit coupling is left out, which can move the gradients at and beside In. In our tests it moved some heavy elements' by next to nothing, and Bi's in Bi₂Se₃ by over half."], "caution": "Some of these results are doubtful; see the notes after them.", "values": {"sites": {"Ca1": {"Vzz_1e21_V_per_m2": 0.66, "asymmetry": 0.69, "isotope": "43Ca", "quadrupole_coupling_size_MHz": 0.65, "highest_NQR_line_MHz": 0.132}, "Ca2": {"Vzz_1e21_V_per_m2": -0.59, "asymmetry": 0.1, "isotope": "43Ca", "quadrupole_coupling_size_MHz": 0.583, "highest_NQR_line_MHz": 0.125}, "Ag1": {"Vzz_1e21_V_per_m2": -2.77, "asymmetry": 0.49}, "Ag2": {"Vzz_1e21_V_per_m2": 0.89, "asymmetry": 0.58}, "Ag3": {"Vzz_1e21_V_per_m2": 1.14, "asymmetry": 0.53}, "In": {"Vzz_1e21_V_per_m2": 4.9, "asymmetry": 0.11, "Vzz_axis": "along c", "isotope": "115In", "quadrupole_coupling_size_MHz": 91.5, "highest_NQR_line_MHz": 15.2}}}, "structure": {"cell": {"a": 5.259, "b": 15.754, "c": 7.428}, "sites": [["Ca", "4k", 0, 0, 0.2454], ["Ca", "8n", 0, 0.331, 0.2514], ["Ag", "2b", 0.5, 0, 0], ["Ag", "4i", 0, 0.167, 0], ["Ag", "4j", 0, 0.1599, 0.5], ["In", "2c", 0.5, 0, 0.5]], "relaxed_in": "r²SCAN", "starting_structure": "a calculated one from the Alexandria database"}, "ground_state": {"method": "r²SCAN", "program": "dft", "energy_above_hull_meV_per_atom": 31, "magnetic_order": "none"}, "notes_on_the_results": {"notes": ["At In, a coarser mesh of k-points changes the gradient by 8%.", "By Löwdin's projections, In's p orbital along the axis of Vzz holds 0.93 electrons, and the two across it 0.99 each on average. These counts move charge from anions to cations, so they compare only between sites with like neighbours, and to about 0.03 electron. In our tests an imbalance of under 0.2 electron followed the gradient poorly.", "At Ca1, Ca2, Ag1, Ag2 and Ag3, a coarser mesh of k-points may change the gradient by up to a quarter, or by 0.04 × 10²¹ V/m² where it is small."]}, "run_times": {"this_property": ["r²SCAN single point with electric field gradients, 2 runs (12 atoms): 13 s (320 k-points) and 19 s (576 k-points) on 16 vCPUs (AMD EPYC).", "r²SCAN single point (12 atoms, 320 k-points): 20 s on 16 vCPUs (AMD EPYC).", "Together these used 14 vCPU-minutes."]}}